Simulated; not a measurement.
{"formula": "V6AlGe", "space_group": "Pm-3", "property": "relaxed structure and formation energy", "method": {"name": "r²SCAN", "program": "dft", "known_error": "On magnetic metals in our tests, it missed measured formation enthalpies by 0.08 eV per atom and volumes by 2% on average. Its competing phases and elements may have used any of our builds. Put on one zero, their energies agreed within 0.13 meV per atom in nine of ten, but about one magnetic run in fifty ended in another state."}, "notes": ["A learned potential took the relaxation's first steps, and DFT finished it. No distortion of lower symmetry was looked for, except any that an order of spins or orbitals brings, so the crystal may be unstable against one.", "The hull is built from a list of measured and predicted phases of these elements, in the same method. Most of those were relaxed by a learned potential and then loosely by DFT, which in a few left the potential's cell as it was.", "In our tests the cohesive energies of 22 transition metals missed by 0.4 eV per atom on average, and a compound carries its elements' errors in proportion.", "The states at the Fermi level are averaged over about 0.1 eV.", "The formation energy is relative to bcc V, fcc Al and diamond Ge.", "Our list of phases has no other structure of this formula, so none was compared.", "The relaxed crystal is itself among the listed phases, one from the Materials Project."], "caution": "Some of these results are doubtful; see the notes after them.", "structure": {"cell": {"a": 4.759}, "sites": [["V", "6f", 0.2499, 0, 0.5], ["Al", "1a", 0, 0, 0], ["Ge", "1b", 0.5, 0.5, 0.5]], "relaxed_in": "r²SCAN", "before_relaxation": {"source": "a calculated one from the Materials Project", "space_group": "Pm-3", "cell": {"a": 4.763}, "sites": [["V", "6f", 0.2501, 0, 0.5], ["Al", "1a", 0, 0, 0], ["Ge", "1b", 0.5, 0.5, 0.5]]}}, "values": {"formation_energy_eV_per_atom": -0.279, "energy_above_hull_meV_per_atom": 53, "cohesive_energy_eV_per_atom": 4.72, "band_gap_eV": 0.0, "states_at_fermi_level_per_eV_per_atom": 1.09, "unenhanced_sommerfeld_coefficient_mJ_per_K2_per_mol_of_atoms": 2.57, "density_g_per_cm3": 6.24, "volume_Å3_per_atom": 13.47, "magnetic_order": "ferromagnetic", "kind_of_order_is_decided_in_this_method": false, "net_moment_μB_per_formula_unit": 2.38, "dimensions_of_bonding": 3, "is_polar": false, "nearest_neighbours_Å": {"V–V": 2.38, "V–Al": 2.66, "V–Ge": 2.66}, "neighbours": {"V": "10 V (2 at 2.38 and 8 at 2.91 Å), 2 Al at 2.66 Å and 2 Ge at 2.66 Å", "Al": "12 V at 2.66 Å [icosahedron]", "Ge": "12 V at 2.66 Å [icosahedron]"}, "lowest_mixture_of_other_formulas": [{"formula": "V3Al", "space_group": "Fm-3m", "share_of_atoms": 0.5, "formation_energy_eV_per_atom": -0.278, "structure_is_from": "our own calculations"}, {"formula": "V3Ge", "space_group": "Pm-3n", "share_of_atoms": 0.5, "formation_energy_eV_per_atom": -0.384, "structure_is_from": "the Materials Project"}], "energy_above_that_mixture_meV_per_atom": 53}, "notes_on_the_results": {"notes": ["The magnetic order is undecided, since the lowest states are too close to rank with confidence. DFT often gives a metal weak moments that the real one lacks, so this one's may not be real."]}, "run_times": {"relaxation_and_ground_state": ["The learned potential PET-OMat, first guess at the structure, which DFT may not use (8 atoms): 11 s on 4 vCPUs (AMD EPYC).", "r²SCAN single point, 8 runs (8 atoms): from 6 s (432 k-points, light settings) to 37 s (432 k-points, spin-polarised, light settings) on 4 vCPUs (AMD EPYC), summing to 2.5 min.", "r²SCAN single point, 5 runs (spin-polarised): from 10 s (16 atoms, 6×6×6 k-mesh, light settings) to 40 s (16 atoms, 432 k-points) on 16 vCPUs (AMD EPYC), summing to 90 s.", "r²SCAN relaxation, 2 runs (spin-polarised): 9 s (8 atoms, 432 k-points, 5 steps) and 53 s (16 atoms, 180 k-points, 6 steps) on 16 vCPUs (AMD EPYC).", "r²SCAN single point with band energies (8 atoms, 864 k-points, bands at 121 k-points, spin-polarised): 11 s on 16 vCPUs (AMD EPYC).", "Together these used 54 vCPU-minutes."]}}